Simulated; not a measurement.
{"series": "Metals at charge +1 in organosilicate glass (SiCOH) with two methyl groups to three Si", "what_changes": "the metal", "about": "These values are gathered from the members' own records, and the series may have further members that aren't given here. A pair of members is compared in the methods that have both. The methods disagree on it if two put it in opposite orders, each by more than any stated margin, and it's otherwise too close to tell if one is within that margin. Signs are counted likewise. A percentage is null where the mean size is within the margin. Agreement between methods doesn't show that they're right.", "quantities": [{"quantity": "the barrier to moving 10 Å from the lowest site, in eV", "methods_and_checks": ["Plane-wave PAW DFT, at Γ, as means over one to four periodic amorphous cells. The cells were quenched by a learned potential, or built by bond switching with an assumed chemistry and annealed by one, and then relaxed by DFT. r²SCAN found the structures. The other methods are single points at its lowest sites and its one or two highest tops, and may themselves prefer others. DD-PBE0 is PBE0 with 1/ε∞ of exact exchange. The guest is one added atom, and a charge is the whole cell's. The barriers missed their check, as singly charged ions' barriers in SiO₂ and As₂Se₃ were about a quarter too low, and most other films and charges are unchecked. Cells scatter by about 20%, and barriers over 2.8 eV are usually too high, as lower chains are missed."], "members": [{"member": "Li", "r²SCAN+rVV10": 0.84, "DD-PBE0": 0.84}, {"member": "Na", "note": "r²SCAN's cells give 0.92, 0.66, 0.65 and 0.95.", "DD-PBE0": 0.77}, {"member": "Al", "note": "Some have doubts on their state or path.", "r²SCAN": 3.47, "PBEsol": 3.12, "DD-PBE0": 3.86}, {"member": "K", "note": "r²SCAN's cells give 0.93, 0.88, 0.72 and 0.88."}, {"member": "Sc", "note": "Some have doubts on their state or path.", "PBEsol": 4.09, "HSE06": 4.31, "DD-PBE0": 4.48}, {"member": "Ti", "note": "Some have doubts on their state or path.", "r²SCAN": 2.5, "r²SCAN+rVV10": 2.47, "PBEsol": 2.45, "HSE06": 2.56, "DD-PBE0": 2.69}, {"member": "V", "r²SCAN": 1.03, "r²SCAN+rVV10": 1.08, "PBEsol": 1.15}, {"member": "Cr", "note": "r²SCAN's cells give 0.90, 0.66, 0.83 and 1.10."}, {"member": "Mn", "PBEsol": 0.73}, {"member": "Fe", "note": "r²SCAN's cells give 0.76, 0.71, 0.81 and 0.92. Some have doubts on their state or path.", "r²SCAN+rVV10": 0.84, "HSE06": 0.77}, {"member": "Co", "note": "r²SCAN's cells give 0.74, 0.80, 0.62 and 0.97."}, {"member": "Ni"}, {"member": "Cu", "note": "r²SCAN's cells give 0.82, 0.65, 0.85 and 0.79."}, {"member": "Ga", "note": "r²SCAN's cells give 0.89, 0.78, 0.51 and 0.72."}, {"member": "Rb", "note": "r²SCAN's cells give 0.93, 0.94, 0.74 and 0.79."}, {"member": "Y", "note": "Some have doubts on their state or path.", "r²SCAN+rVV10": 4.2, "HSE06": 4.4, "DD-PBE0": 4.54}, {"member": "Zr", "note": "Some have doubts on their state or path.", "r²SCAN": 3.44, "r²SCAN+rVV10": 3.46, "PBEsol": 3.41, "HSE06": 3.47, "DD-PBE0": 3.68}, {"member": "Nb", "note": "Some have doubts on their state or path.", "r²SCAN": 2.04, "r²SCAN+rVV10": 2.07, "PBEsol": 1.95, "HSE06": 1.95, "DD-PBE0": 2.05}, {"member": "Mo", "note": "Some have doubts on their state or path.", "r²SCAN+rVV10": 1.77, "PBEsol": 1.56, "HSE06": 1.54, "DD-PBE0": 1.5}, {"member": "Ru", "note": "r²SCAN's cells give 0.85, 0.57, 0.51 and 0.79.", "r²SCAN": 0.68, "HSE06": 0.61, "DD-PBE0": 0.67}, {"member": "Ag", "note": "r²SCAN's cells give 0.75, 0.57, 0.58 and 0.96.", "PBEsol": 0.69, "HSE06": 0.64, "DD-PBE0": 0.67}, {"member": "In", "r²SCAN+rVV10": 0.84}, {"member": "Cs"}, {"member": "La", "note": "Some have doubts on their state or path.", "r²SCAN": 3.77, "HSE06": 3.79, "DD-PBE0": 3.95}, {"member": "Ta", "note": "Some have doubts on their state or path.", "r²SCAN": 5.37, "r²SCAN+rVV10": 5.3, "PBEsol": 5.01, "HSE06": 5.52, "DD-PBE0": 5.78}, {"member": "W", "note": "Some have doubts on their state or path.", "r²SCAN": 2.69, "PBEsol": 2.63, "HSE06": 2.71}, {"member": "Ir", "note": "Some have doubts on their state or path.", "r²SCAN": 3.13, "r²SCAN+rVV10": 3.14, "PBEsol": 2.92, "HSE06": 2.99, "DD-PBE0": 2.93}, {"member": "Tl", "note": "r²SCAN's cells give 0.96, 0.86, 0.71 and 0.74."}, {"member": "Pb", "note": "r²SCAN's cells give 0.87, 0.87, 0.71 and 0.96."}]}]}